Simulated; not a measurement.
{"formula": "Zr5Sn3P", "space_group": "P6_3/mcm", "property": "vacancy", "of": {"defect": "Sn vacancy", "charge": 0}, "method": {"name": "r²SCAN supercell, relaxed in a fixed cell", "program": "dft", "known_error": "In 25 pure metals the vacancy's energy was 0.3 eV from the measured one on average and up to 1.1 eV off; no alloy or metallic compound was checked, and of magnetic compounds only two oxides, whose O vacancies were 0.3 and 0.9 eV too high."}, "notes": ["It is in a supercell of 54 atoms that repeats every 10.5 Å.", "In the compound the chemical potential of Sn is at most its element's, and wherever it is lower, the vacancy costs less by as much.", "The values leave out spin–orbit coupling."], "values": {"formation_energy_with_its_atom_put_in_its_element_eV": 3.81, "the_same_with_no_atom_moved_eV": 3.97, "element_as": "grey Sn (space group Fd-3m)", "change_of_net_moment_muB": 0.0}, "structure": {"cell": {"a": 8.602, "c": 5.95}, "sites": [["Zr", "4d", "1/3", "2/3", 0], ["Zr", "6g", 0.25, 0, 0.25], ["Sn", "6g", 0.6004, 0, 0.25], ["P", "2b", 0, 0, 0]], "relaxed_in": "r²SCAN", "starting_structure": "a calculated one from the Materials Project"}, "ground_state": {"method": "r²SCAN", "program": "dft", "energy_above_hull_meV_per_atom": 0, "magnetic_order": "none"}, "notes_on_the_results": {"notes": ["Relaxing moves the nearest atoms: 9 Zr by between 0.07 Å inwards and 0.10 Å outwards; 2 Sn by 0.02 Å inwards.", "A learned potential (PET-OMat) gave DFT its first guess, and found no other low minimum by pushing the atoms around this vacancy."]}, "run_times": {"this_property": ["The learned potential PET-OMat, relaxations of a supercell with a vacancy (53 atoms, 1 defect position): 26 s on 16 vCPUs (AMD EPYC).", "r²SCAN relaxation in a fixed cell, 2 runs (3×3×3 k-mesh, 4 steps): 57 s (53 atoms) and 73 s (54 atoms) on 16 vCPUs (AMD EPYC).", "r²SCAN single point, 5 runs: from 22 s (18 atoms, 384 k-points) to 2.8 min (53 atoms, 3×3×3 k-mesh, spin-polarised) on 16 vCPUs (AMD EPYC), summing to 8.6 min.", "r²SCAN single point (18 atoms, 81 k-points): 17 s on 4 vCPUs (AMD EPYC).", "Together these used 3.0 vCPU-hours.", "Its runs, timed or not, include those on the perfect crystal, but not any shared ones behind its element's energy."]}}